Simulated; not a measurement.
{"formula": "MgB2O4", "space_group": "C2/c", "property": "lattice thermal conductivity", "of": {"temperature_K": 300}, "method": {"name": "the phonons' Boltzmann equation with three-phonon, four-phonon and isotope scattering, and wave-like tunnelling between branches, on forces from r²SCAN", "program": "The DFT code, phono3py 4.13 and FourPhonon 1.3, with our own scripts for the force constants", "known_error": "In our test of r²SCAN near 300 K on 44 crystals that are bonded in three dimensions, it lay typically 13% above single crystals' measured values and 50% above polycrystals', and one in ten was off by a factor of 2."}, "notes": ["The conductivity is a mean over directions, for the perfect lattice as it is at 0 K, whether or not that survives to this temperature.", "The force constants were fitted to the forces in 100 randomly displaced supercells, with Born charges found by perturbation theory with r²SCAN.", "The strongest bonds set the cubic forces' share, which says little of a loosely held atom.", "The carriers' medians are weighted by the heat that each mode carries, and that of the free path needn't be the product of the other two. These medians follow whichever modes still carry the heat, so more scattering can raise them.", "The carriers' speed along a direction is only its part that way, and the figures that name no direction are of the mean.", "Branches are counted from the lowest at each wavevector.", "The phonons' mesh has 630 wavevectors, and a listed mode's share of the heat is that of all its equivalent wavevectors together. The modes nearest Γ also stand for the longer waves that the mesh misses, so their shares, and those of the lowest frequencies, depend on the mesh.", "Tunnelling between branches is in the conductivity, and is left out of the shares of the heat and of the medians.", "The crystal is taken as perfectly ordered, and any mixing of its elements on one kind of site, as in a solid solution, would usually lower the conductivity, and greatly if their masses differ widely.", "An element's sites are numbered in the order in which the structure lists them.", "Wavevectors q are in the reciprocal axes of the conventional cell.", "The remaining notes are on the crystal's structure and ground state.", "The gap in r²SCAN is typically 20 to 30% too narrow, by our tests."], "values": {"conductivity_W_per_m_K": 21, "conductivity_by_axis_W_per_m_K": {"a": 16, "b": 20, "c": 30}, "principal_conductivities_W_per_m_K": [13, 20, 31], "isotopically_pure_conductivity_W_per_m_K": 22, "conductivity_in_100_nm_grains_W_per_m_K": 14, "conductivity_by_axis_within_one_100_nm_grain_W_per_m_K": {"a": 10, "b": 14, "c": 20}, "frequency_below_which_heat_is_carried_in_100_nm_grains_cm-1": {"50%": 189, "90%": 469}, "percent_of_heat_by_the_lowest_three_branches_in_100_nm_grains": 60, "lattice_thermal_diffusivity_mm2_per_s": 7.5, "isochoric_heat_capacity_MJ_per_m3_K": 2.81, "heat_carriers": {"median_free_path_nm": 34, "median_speed_km_per_s": 5.5, "median_lifetime_ps": 5.4, "percent_of_heat_capacity_that_carries_half_the_heat": 1.5}, "heat_carriers_along_the_best_direction": {"median_speed_km_per_s": 4.8, "median_lifetime_ps": 5.5, "percent_of_heat_capacity_that_carries_half_the_heat": 0.81}, "heat_carriers_along_the_worst_direction": {"median_speed_km_per_s": 3.5, "median_lifetime_ps": 6.1, "percent_of_heat_capacity_that_carries_half_the_heat": 0.61}, "frequency_below_which_heat_is_carried_cm-1": {"50%": 143, "90%": 409}, "percent_of_heat_by_frequency_cm-1": {"0 to 100": 29, "100 to 200": 38, "200 to 300": 13, "300 to 400": 9, "400 to 500": 5, "500 to 600": 2, "over 600": 4}, "percent_of_heat_by_branch": {"1": 17, "2": 30, "3": 25, "4": 2, "5": 2, "6": 2, "7 to 42": 22}, "modes_that_carry_the_most_heat": [{"branch": 3, "at": "q = (0, 0, 1/9)", "equivalent_wavevectors": 2, "frequency_cm-1": 100, "speed_km_per_s": 11, "lifetime_ps": 28, "percent_of_heat": 3.7}, {"branch": 2, "at": "q = (0, 1/7, 0)", "equivalent_wavevectors": 2, "frequency_cm-1": 62, "speed_km_per_s": 7.2, "lifetime_ps": 49, "percent_of_heat": 2.9}, {"branch": 2, "at": "q = (1/5, 0, −1/9)", "equivalent_wavevectors": 2, "frequency_cm-1": 64, "speed_km_per_s": 6.9, "lifetime_ps": 51, "percent_of_heat": 2.6}, {"branch": 3, "at": "q = (1/5, 1/7, −1/9)", "equivalent_wavevectors": 4, "frequency_cm-1": 140, "speed_km_per_s": 11, "lifetime_ps": 12, "percent_of_heat": 2.5}, {"branch": 1, "at": "q = (1/5, 1/7, 0)", "equivalent_wavevectors": 4, "frequency_cm-1": 63, "speed_km_per_s": 5.5, "lifetime_ps": 46, "percent_of_heat": 2.5}, {"branch": 3, "at": "q = (0, 1/7, 1/9)", "equivalent_wavevectors": 4, "frequency_cm-1": 135, "speed_km_per_s": 11, "lifetime_ps": 9.3, "percent_of_heat": 2.0}, {"branch": 3, "at": "q = (1/5, 0, 0)", "equivalent_wavevectors": 2, "frequency_cm-1": 71, "speed_km_per_s": 9.4, "lifetime_ps": 24, "percent_of_heat": 2.0}, {"branch": 3, "at": "q = (1/5, 0, −1/9)", "equivalent_wavevectors": 2, "frequency_cm-1": 105, "speed_km_per_s": 11, "lifetime_ps": 15, "percent_of_heat": 1.9}], "heat_capacity_weighted_anharmonic_linewidth_percent_of_frequency": 0.88, "cubic_forces_at_classical_thermal_displacements_percent_of_harmonic": 10, "four_phonon_percent_of_heat_carrying_phonons_scattering": 6, "tunnelling_percent_of_conductivity": 2}, "structure": {"cell": {"a": 9.274, "b": 5.597, "c": 4.439, "beta": 108.08}, "sites": [["Mg", "4e", 0, 0.1691, 0.25], ["B", "8f", 0.188, 0.392, 0.879], ["O", "8f", 0.1394, 0.4131, 0.538], ["O", "8f", 0.143, 0.151, 0.9774]], "relaxed_in": "r²SCAN", "starting_structure": "a calculated one from the Open Quantum Materials Database"}, "ground_state": {"method": "r²SCAN", "program": "dft", "energy_above_hull_meV_per_atom": 34, "magnetic_order": "none"}, "notes_on_the_results": {"notes": ["The direction of the lowest principal value lies 6° from the normal to b and c.", "The conductivity would be 7% higher without four-phonon scattering, and 1% lower in the relaxation-time approximation.", "Our own correction for the longest sound waves, which phono3py's mesh samples poorly, gives 13% of the conductivity.", "The grains' walls are taken to scatter every phonon. The conductivity in grains includes 0.53 W/(m K) of tunnelling, which was calculated again with the walls' scattering added to the modes' widths. The values by axis within one grain include tunnelling.", "By the fitted force constants, the lowest optical mode at Γ is 232 cm⁻¹, with 85% of its kinetic energy on Mg and 11% on O; and the lowest mode of the waves that double the cell, at the zone-boundary point q = (1, 0, 0), is 96 cm⁻¹, with 61% of its kinetic energy on O (33% on O2 and 28% on O1), 20% on B and 19% on Mg. A mode can be low because its atoms are heavy, so these shares needn't show which atom is held most loosely.", "A separate calculation of its harmonic spectrum, by frozen waves, found no imaginary mode at its own wavevectors."]}, "run_times": {"this_property": ["Drawing of randomly displaced supercells: 2 s on 4 vCPUs (AMD EPYC).", "r²SCAN single point, 48 runs: from 8 s (42 atoms, 2×2×2 k-mesh) to 17 s (56 atoms, 9 k-points) on 4 vCPUs (AMD EPYC), summing to 11 min.", "r²SCAN single point, 56 runs: from 5 s (70 atoms, 9 k-points) to 19 s (70 atoms, 2×2×2 k-mesh) on 16 vCPUs, summing to 7.3 min.", "r²SCAN DFPT permittivity and Born charges with their ground state (14 atoms, 80 k-points, further k-points of its own for the field's response): 8 s on 4 vCPUs (Intel Xeon 6975P-C).", "phono3py and FourPhonon, phonon Boltzmann transport with three-phonon scattering and randomly sampled four-phonon processes, after a fit of force constants to given forces (14 atoms, 630 three-phonon q-points): 6.7 min on 16 vCPUs (AMD EPYC).", "Together these used 4.5 vCPU-hours."]}}